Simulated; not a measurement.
{"formula": "C10H8MnO6", "space_group": "C2/c", "property": "dielectric response", "method": {"name": "r²SCAN+rVV10 finite displacements for the vibrations and the Born charges, by forces and Berry phases, and HSE06 perturbation theory for the electronic permittivity, at 0 K, in its magnetic order", "program": "dft", "known_error": "In our tests of this method on magnetic insulators in which HSE06 gave a value, most of them with a U, the electronic permittivity was typically 5% from the measured one (12 crystals, whose mean errors reached 10%), and the static one typically 7% (15, many measured at room temperature, whose mean errors reached 21%), but no tested crystal was molecular or hydrogen-bonded."}, "notes": ["Perturbation theory here doesn't take r²SCAN with spin, so the electronic permittivity is HSE06's, on the same structure.", "Harmonic stretches of bonds to H lie several per cent above the real ones.", "Any group that turns in the real crystal, and would add to the static permittivity, is held here in one orientation.", "The indices and the reflectance, at normal incidence, hold well below the gap and above the vibrations, and the polarisability is by Clausius and Mossotti's relation. A single permittivity is a mean over directions, and the single index and the reflectance follow from the mean electronic permittivity. The principal indices are listed lowest first, and the birefringence is their spread.", "Tensors have x along a and y in the plane of a and b, and a Born tensor is that of the atom at its site's listed position, with a row for each direction of the field. An element's sites are numbered in the structure's order.", "The listed frequencies are harmonic, at Γ and transverse, with each degenerate set given once. Stability away from Γ wasn't calculated.", "The remaining notes are on the crystal's structure and ground state.", "Without a U, the gap in r²SCAN+rVV10 of a compound with moments on an open d shell can be several times too narrow.", "r²SCAN+rVV10 can choose the wrong magnetic order, or give one to a crystal that really has none."], "structure": {"cell": {"a": 16.601, "b": 8.506, "c": 7.215, "beta": 98.23}, "sites": [["Mn", "4e", 0, 0.0892, 0.25], ["H", "8f", 0.0469, 0.3945, 0.0245], ["H", "8f", 0.1336, 0.5066, 0.1258], ["H", "8f", 0.1465, 0.3256, 0.006], ["H", "8f", 0.2453, 0.1019, 0.7907], ["C", "8f", 0.1011, 0.1282, 0.6085], ["C", "8f", 0.1092, 0.3889, 0.0947], ["C", "8f", 0.1759, 0.1952, 0.5478], ["C", "8f", 0.1767, 0.2787, 0.3794], ["C", "8f", 0.2492, 0.168, 0.6644], ["O", "8f", 0.0313, 0.1619, 0.5206], ["O", "8f", 0.1051, 0.3041, 0.2648], ["O", "8f", 0.1093, 0.0363, 0.747]], "relaxed_in": "r²SCAN+rVV10", "starting_structure": "a measured one from the Crystallography Open Database"}, "values": {"static_permittivity": 4.15, "electronic_permittivity": 2.78, "ionic_permittivity": 1.37, "refractive_index": 1.67, "principal_refractive_indices": [1.533, 1.651, 1.807], "birefringence": 0.274, "reflectance_below_the_gap": 0.063, "electronic_polarisability_Å3_per_formula_unit": 22.4, "static_permittivity_tensor": [[4.57, 0, -0.04], [0, 4.0, 0], [-0.04, 0, 3.87]], "electronic_permittivity_tensor": [[3.2, 0, 0.17], [0, 2.35, 0], [0.17, 0, 2.79]], "born_charges_e": [{"site": "Mn", "mean": 2.37, "tensor": [[2.83, 0, 0.39], [0, 2.03, 0], [-0.33, 0, 2.24]]}, {"site": "H1", "mean": 0.08, "tensor": [[0.05, 0.07, -0.04], [0.07, 0.17, 0.05], [-0.07, 0.04, 0.02]]}, {"site": "H2", "mean": -0.02, "tensor": [[0.05, -0.01, -0.09], [-0.09, -0.08, -0.11], [0.06, -0.02, -0.03]]}, {"site": "H3", "mean": -0.02, "tensor": [[-0.02, 0.11, 0.01], [0.03, 0.01, 0.04], [0.19, 0.01, -0.05]]}, {"site": "H4", "mean": 0.15, "tensor": [[0.21, 0.04, -0.01], [0.03, 0.18, 0.03], [0.01, 0.07, 0.07]]}, {"site": "C1", "mean": 2.06, "tensor": [[2.89, 0.36, -0.02], [0.6, 1.28, -1.1], [0.19, -1.3, 2.01]]}, {"site": "C2", "mean": 0.62, "tensor": [[0.27, -0.06, 0.08], [0.05, 0.55, -0.42], [-0.21, -0.35, 1.03]]}, {"site": "C3", "mean": -0.33, "tensor": [[-0.81, -0.02, -0.03], [-0.42, -0.11, 0.03], [0.45, 0.12, -0.06]]}, {"site": "C4", "mean": 0.6, "tensor": [[0.91, -0.24, 0.85], [-0.49, 0.06, -0.05], [1.35, -0.04, 0.84]]}, {"site": "C5", "mean": -0.16, "tensor": [[-0.09, -0.13, 0.2], [0.29, -0.18, 0], [-0.57, -0.15, -0.2]]}, {"site": "O1", "mean": -1.46, "tensor": [[-2.14, -0.11, -0.49], [-0.01, -0.85, 0.22], [-0.6, 0.23, -1.4]]}, {"site": "O2", "mean": -1.21, "tensor": [[-1.29, -0.01, -0.71], [0.14, -0.71, 0.53], [-0.94, 0.42, -1.63]]}, {"site": "O3", "mean": -1.49, "tensor": [[-1.44, -0.31, 0.06], [-0.53, -1.32, 0.82], [0.31, 1.13, -1.72]]}], "infrared_active_frequencies_cm-1": [54, 58, 87, 100, 107, 114, 120, 133, 161, 173, 193, 206, 208, 237, 257, 275, 290, 293, 319, 372, 427, 433, 463, 464, 471, 478, 589, 595, 619, 623, 761, 765, 811, 812, 870, 873, 914, 914, 1031, 1032, 1152, 1152, 1165, 1166, 1203, 1205, 1214, 1215, 1342, 1343, 1380, 1381, 1418, 1422, 1462, 1465, 1472, 1472, 1486, 1493, 1506, 1508, 1562, 1586, 3007, 3007, 3090, 3090, 3169, 3169, 3207, 3207], "permittivity_that_each_adds": [0.0, 0.02, 0.0, 0.31, 0.15, 0.03, 0.1, 0.06, 0.05, 0.02, 0.02, 0.01, 0.0, 0.02, 0.02, 0.09, 0.01, 0.03, 0.03, 0.1, 0.0, 0.01, 0.01, 0.0, 0.0, 0.0, 0.01, 0.0, 0.0, 0.0, 0.04, 0.0, 0.01, 0.0, 0.01, 0.0, 0.0, 0.0, 0.01, 0.02, 0.0, 0.0, 0.0, 0.0, 0.01, 0.0, 0.02, 0.0, 0.01, 0.03, 0.0, 0.0, 0.04, 0.0, 0.0, 0.0, 0.0, 0.0, 0.0, 0.01, 0.0, 0.0, 0.05, 0.01, 0.0, 0.0, 0.0, 0.0, 0.0, 0.0, 0.0, 0.0], "other_optical_frequencies_cm-1": [56, 70, 78, 83, 108, 118, 142, 151, 164, 167, 169, 195, 215, 229, 243, 284, 297, 306, 330, 336, 344, 349, 377, 427, 432, 449, 450, 510, 513, 685, 687, 701, 702, 718, 719, 807, 807, 813, 816, 899, 904, 996, 996, 1083, 1084, 1167, 1167, 1209, 1209, 1270, 1270, 1283, 1284, 1408, 1409, 1463, 1464, 1476, 1478, 1490, 1493, 1529, 1548, 1594, 1598, 1638, 1639, 3006, 3006, 3089, 3089, 3170, 3170, 3209, 3209], "highest_polar_longitudinal_frequency_cm-1": 3208}, "ground_state": {"method": "r²SCAN+rVV10", "program": "dft", "energy_above_hull_meV_per_atom": 239, "magnetic_order": "antiferromagnetic"}, "notes_on_the_results": {"notes": ["Of the 1.37 that the ions add to the mean permittivity, 0.31 comes from the vibration at 100 cm⁻¹ (kinetic energy 49% C, 23% Mn, 15% O and 14% H) and 0.15 from that at 107 cm⁻¹ (77% O and 14% Mn). The polar vibrations' mean frequency, weighted by what each adds and taken over inverse squares, is 146 cm⁻¹. That leaves out those under 100 cm⁻¹, which together add only 0.02.", "The lowest optical vibration's kinetic energy is 53% C, 24% O, 12% Mn and 11% H, and the highest one's 92% H.", "The structure's symmetry forbids piezoelectricity.", "For comparison, the crystal was relaxed again and calculated wholly in PBEsol, with a U of 3.9 eV on Mn, without dispersion forces. Its volume there is 14.4% larger. Its gap on the k-mesh is then 2.41 eV. That gives a mean electronic permittivity of 2.71 and a static one of 3.88, with the lowest vibration at 40 cm⁻¹. That relaxation, and any run in PBEsol with phonons or Berry phases, count in this record's times, but not in its values."]}, "run_times": {"this_property": ["r²SCAN+rVV10 finite-difference Γ-point phonons with their ground state (50 atoms, 32 k-points, spin-polarised): 80 min on 16 vCPUs (Intel Xeon).", "r²SCAN+rVV10 single point with Berry-phase polarisation, 76 runs (50 atoms, 4×4×4 k-mesh, spin-polarised): 24 s to 1.9 min each on 16 vCPUs, summing to 75 min.", "HSE06 single point (50 atoms, 9 k-points, spin-polarised): 92 s on 16 vCPUs (Intel Xeon).", "HSE06 DFPT permittivity and Born charges with their ground state (50 atoms, 9 k-points, further k-points of its own for the field's response, spin-polarised): 9.8 min on 32 vCPUs (Intel Xeon).", "PBEsol+U single point, 2 runs (50 atoms, spin-polarised): 15 s (24 k-points) and 23 s (80 k-points) on 16 vCPUs (AMD EPYC).", "PBEsol+U relaxation, 2 runs (50 atoms, 24 k-points, spin-polarised): 13 s (2 steps) and 53 s (15 steps) on 16 vCPUs (AMD EPYC).", "PBEsol+U single point with band energies, 2 runs (50 atoms, 80 k-points, spin-polarised): 37 s (bands at 6 k-points) and 45 s (bands at 49 k-points) on 16 vCPUs (AMD EPYC).", "PBEsol+U DFPT Γ-point phonons, permittivity and Born charges with their ground state (50 atoms, 36 k-points, further k-points of its own for the field's response, spin-polarised): 11 min on 16 vCPUs (Intel Xeon).", "Together these used 51 vCPU-hours."]}}